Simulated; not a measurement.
{"material": "amorphous W₆₄Ta₂₄Cu₁₂", "nominal_atomic_percent": {"Cu": 12.0, "Ta": 24.0, "W": 64.0}, "how_its_cells_were_made": "The learned potential PET-MAD-S 1.6 cooled 6 melts of about 100 atoms (starting temperature 3000 to 3400 K) at 24 to 210 K/ps, with its pressure corrected to DFT's, to 45% of their starting temperature, and then to 300 K in a few ps. VASP, in r²SCAN at one k-point, without spin, then relaxed each glass's atoms and volume at 0 K. So fast a quench leaves more disorder than a real glass has, and the composition may really crystallise or unmix.", "cell": "Number 2 of 5. One cell's values scatter about the glass's.", "atoms_in_the_cell": {"Cu": 12, "Ta": 24, "W": 64}, "structure": {"method": "A learned potential's quench, relaxed in r²SCAN by VASP.", "cubic_cell_side_angstrom": 11.789, "positions_angstrom": {"Cu": [[6.25, 8.82, 8.76], [5.64, 11.49, 2.19], [2.3, 1.55, 3.46], [5.95, 3.6, 5.35], [8.37, 9.74, 10.0], [4.86, 1.63, 3.64], [4.24, 8.44, 10.67], [8.67, 8.11, 11.61], [9.72, 4.12, 8.99], [9.99, 2.49, 2.64], [8.07, 2.88, 3.96], [6.45, 9.23, 11.26]], "Ta": [[9.8, 0.95, 4.98], [6.49, 5.38, 7.55], [9.4, 5.08, 2.65], [3.87, 11.17, 4.13], [4.71, 6.29, 4.96], [6.67, 7.92, 6.31], [3.88, 10.03, 8.72], [11.16, 9.36, 9.3], [10.88, 10.61, 6.53], [7.91, 5.35, 5.03], [9.82, 11.7, 9.46], [0.13, 6.35, 1.93], [3.88, 1.91, 5.97], [3.85, 3.89, 3.39], [0.72, 1.58, 5.58], [4.12, 1.1, 8.69], [8.42, 0.39, 2.57], [5.55, 11.06, 6.68], [7.45, 9.54, 1.95], [7.45, 0.15, 11.73], [9.8, 10.34, 0.63], [9.69, 7.83, 2.18], [11.72, 2.48, 10.05], [8.23, 3.38, 0.45]], "W": [[1.98, 6.69, 6.16], [3.95, 4.5, 6.9], [0.89, 11.77, 8.59], [4.61, 9.13, 1.38], [11.55, 0.4, 2.44], [5.22, 4.34, 0.44], [2.45, 0.65, 10.66], [6.83, 1.01, 5.1], [2.73, 3.23, 10.75], [7.17, 7.28, 3.48], [4.73, 11.27, 11.37], [2.01, 9.8, 10.78], [4.11, 6.99, 8.1], [9.39, 8.07, 5.02], [9.26, 6.09, 7.05], [0.16, 11.43, 11.42], [10.62, 1.77, 7.61], [1.78, 4.13, 5.5], [6.55, 11.48, 9.22], [11.6, 4.38, 7.26], [1.81, 7.56, 9.5], [2.4, 7.7, 0.82], [4.7, 4.15, 9.33], [1.08, 10.88, 4.34], [1.58, 9.24, 7.49], [10.19, 10.22, 3.53], [3.73, 8.95, 5.98], [1.94, 5.03, 8.66], [3.56, 5.98, 10.89], [11.01, 6.34, 9.31], [11.23, 3.76, 0.73], [6.03, 6.64, 10.31], [8.5, 7.17, 9.24], [3.87, 1.79, 1.18], [0.6, 3.74, 3.16], [0.87, 5.47, 11.14], [2.86, 8.66, 3.47], [11.28, 5.97, 4.74], [6.5, 4.62, 2.87], [8.43, 3.18, 6.72], [2.46, 11.16, 1.65], [8.24, 0.31, 7.23], [1.86, 2.48, 8.08], [7.32, 6.25, 0.84], [8.69, 9.27, 7.49], [10.07, 1.31, 0.22], [2.56, 11.53, 6.57], [4.62, 6.49, 1.98], [1.26, 1.91, 1.0], [6.25, 2.29, 7.78], [5.81, 2.12, 10.78], [11.35, 7.62, 7.12], [0.29, 8.4, 4.51], [7.37, 4.45, 9.93], [0.49, 9.39, 1.87], [11.43, 8.0, 11.52], [10.48, 3.57, 5.04], [6.38, 2.17, 1.79], [8.41, 2.02, 9.64], [2.38, 4.62, 1.26], [7.89, 10.37, 4.92], [2.27, 6.15, 3.52], [5.6, 9.19, 4.04], [9.78, 5.71, 11.66]]}}, "density": {"method": "The volume that VASP's r²SCAN gave after the learned potential's quench.", "known_error": "Against 31 measured amorphous metals it was 3% high on average, and its root-mean-square error in a change was 9%.", "g_per_cm3": 17.1}, "resistivity": {"method": "Calculated by the Kubo–Greenwood formula, in r²SCAN without spin, by our plane-wave PAW DFT code, at 500 eV on a shifted 3×3×3 mesh. The formula's delta function is broadened to a half-width of 0.1 eV at 1/e of its height. The conductivity is averaged over the axes. The structure is VASP's relaxed one, with no thermal motion, so the temperature enters only by the Fermi function. Spin–orbit coupling, localisation beyond the cell, and a real sample's impurities, voids and surfaces are left out.", "known_error": "It narrowly missed our bar on 93 measured amorphous metals with under 40% of Mn, Fe and Co. It was about 10% low on average, and the root-mean-square error of the logarithm was 26% (32% among films), against 53% for one constant. By a split made afterwards, the 71 that are based on transition metals give 21% against 28%, with 83% of clearly different pairs in the right order, where our bar is 85%. All ten that measure over 300 µΩ cm came out at 0.4 to 0.7 of that. Only one of the 93 held nitrogen, and none was a boride or phosphide of an early transition metal.", "at_300_k_microohm_cm": 149.0, "at_other_broadenings_microohm_cm": {"0.05 eV": 160.0, "0.2 eV": 146.0, "0.4 eV": 139.0}, "notes_on_the_results": {"cautions": ["Among the checked alloys that were calculated at 100 to 200 µΩ cm, one constant did as well as this method (22%), so a small difference from another such alloy may not be real."]}}, "density_of_states": {"method": "Our sums over the same levels, in r²SCAN without spin, by our plane-wave PAW DFT code, each broadened by exp(−x²/s²) with s = 0.15 eV, and counting both spins.", "known_error": "It wasn't checked against measurements. A measured Sommerfeld coefficient is larger than the bare one, by the electrons' coupling to vibrations and spins.", "at_the_fermi_level_per_ev_and_atom": 0.64}, "run_times": ["r²SCAN ground state and Kubo–Greenwood sums in our DFT code (100 atoms): 405 s on 16 vCPUs (AMD EPYC)."]}